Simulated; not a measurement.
{"formula": "AgNi2Se3", "space_group": "P-3m1", "property": "electric field gradients and quadrupole couplings", "method": {"name": "r²SCAN", "program": "our DFT code", "known_error": "In our tests on 74 crystals, 83 quadrupole couplings of various elements lay typically 10% from the measured ones, and within 25% four times in five, though small ones can be far off."}, "notes": ["The gradients are for atoms at rest. Vzz is the tensor's principal value of largest size. A coupling is the size of eQVzz/h, for the isotope's tabulated quadrupole moment Q (Stone, IAEA, INDC(NDS)-0833, 2021). A site's number counts its element's sites in the structure's order.", "The remaining notes are on the crystal's structure and ground state.", "r²SCAN puts Cu's and Ag's filled d levels too high, so such a compound's gap is typically 0.6 to 1.1 eV too narrow, and can close."], "caution": "Some of these results are doubtful; see the notes after them.", "structure": {"cell": {"a": 7.013, "c": 5.178}, "sites": [["Ag", "2d", "1/3", "2/3", 0.3479], ["Ni", "1a", 0, 0, 0], ["Ni", "3e", 0.5, 0, 0], ["Se", "6i", 0.1739, 0.8261, 0.7733]], "relaxed_in": "r²SCAN", "starting_structure": "a calculated one from the Alexandria database"}, "values": {"sites": {"Ag": {"Vzz_1e21_V_per_m2": -2.81, "asymmetry": 0.0}, "Ni1": {"Vzz_1e21_V_per_m2": 0.88, "asymmetry": 0.0, "Vzz_axis": "along c", "isotope": "61Ni", "quadrupole_coupling_size_MHz": 3.46, "highest_NQR_line_MHz": 1.73}, "Ni2": {"Vzz_1e21_V_per_m2": -4.16, "asymmetry": 0.23, "Vzz_axis": "at 89° to its shortest bond (to Se)", "isotope": "61Ni", "quadrupole_coupling_size_MHz": 16.3, "highest_NQR_line_MHz": 8.22}, "Se": {"Vzz_1e21_V_per_m2": 8.98, "asymmetry": 0.97}}}, "ground_state": {"method": "r²SCAN", "program": "our DFT code", "energy_above_hull_meV_per_atom": 27, "magnetic_order": "none"}, "notes_on_the_results": {"notes": ["By Löwdin's projections, Ni1's d orbitals hold 8.69 electrons, and dxy + dx²−y² − (dxz + dyz)/2 − dz² is −0.05, with z along the axis of Vzz; Ni2's d orbitals hold 8.82 electrons, and dxy + dx²−y² − (dxz + dyz)/2 − dz² is −0.46, with z along the axis of Vzz. These counts move charge from anions to cations, so they compare only between sites with like neighbours, and to about 0.03 electron. A positive imbalance makes Vzz more positive, but uneven p orbitals, which aren't counted, often outweigh it.", "The gradient at Ni1 and Ni2 is less sure than the known error says. In our repeats of gradients over 0.3 × 10²¹ V/m² that passed our other checks, our DFT code's and VASP's sizes differed by over a quarter at 17 of 48 sites of Ni and 12 of 44 of Ir, against 4% of all others.", "At Ag and Se, a coarser mesh of k-points may change the gradient by up to a quarter, or by 0.04 × 10²¹ V/m² where it is small.", "Where the asymmetry is near 1, Vzz's sign and axis say little."]}, "run_times": {"this_property": ["Our DFT code, r²SCAN single point with electric field gradients (12 atoms, 900 k-points): 11 s on 16 vCPUs (AMD EPYC).", "Our DFT code, r²SCAN single point with electric field gradients (12 atoms, 480 k-points): 68 s on 4 vCPUs (Intel Xeon).", "Our DFT code, r²SCAN single point (12 atoms, 480 k-points): 81 s on 4 vCPUs (Intel Xeon).", "Together these used 13 vCPU-minutes."]}}